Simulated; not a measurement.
{"formula": "MnRh2O4", "space_group": "Fd-3m", "property": "electronic permittivity and Born charges", "method": {"name": "HSE06 perturbation theory, with the ions held, on the structure from r²SCAN+U (U = 1.7 eV on Mn), in its magnetic order", "program": "dft", "known_error": "In our tests of HSE06 on 15 magnetic insulators, beside four in which it gave no value or didn't finish, the electronic permittivity was typically 6% from the measured one, and no crystal's mean error was much over 10%, except in two compounds of Eu, whose values were 20 and 51% too high."}, "notes": ["The indices and the reflectance, at normal incidence, hold well below the gap and above the vibrations, and the polarisability is by Clausius and Mossotti's relation.", "Tensors have x along a and y in the plane of a and b, and a Born tensor is that of the atom at its site's listed position, with a row for each direction of the field.", "The structure's stability wasn't tested in HSE06.", "The remaining notes are on the crystal's structure and ground state.", "In our tests on oxides, the gap in r²SCAN with a U missed measured ones by 0.5 eV on average, and was about as often too wide as too narrow.", "r²SCAN+U can choose the wrong magnetic order, or give one to a crystal that really has none."], "caution": "Some of these results are doubtful; see the notes after them.", "structure": {"origin_choice": 2, "cell": {"a": 8.634}, "sites": [["Mn", "8a", 0.125, 0.125, 0.125], ["Rh", "16d", 0.5, 0.5, 0.5], ["O", "32e", 0.2627, 0.2627, 0.2627]], "relaxed_in": "r²SCAN+U (U = 1.7 eV on Mn)", "starting_structure": "a calculated one from the Materials Project"}, "values": {"electronic_permittivity": 5.76, "refractive_index": 2.4, "principal_refractive_indices": [2.4, 2.4, 2.4], "birefringence": 0.0, "reflectance_below_the_gap": 0.17, "electronic_polarisability_Å3_per_formula_unit": 11.8, "electronic_permittivity_tensor": [[5.76, 0, 0], [0, 5.76, 0], [0, 0, 5.76]], "born_charges_e": [{"site": "Mn", "mean": 2.42}, {"site": "Rh", "mean": 2.8, "tensor": [[2.8, 0.72, 0.72], [0.72, 2.8, 0.72], [0.72, 0.72, 2.8]]}, {"site": "O", "mean": -2.01, "tensor": [[-2.01, 0.05, 0.05], [0.05, -2.01, 0.05], [0.05, 0.05, -2.01]]}]}, "ground_state": {"method": "r²SCAN+U", "program": "dft", "energy_above_hull_meV_per_atom": 0, "magnetic_order": "antiferromagnetic"}, "notes_on_the_results": {"notes": ["Where the gap without exact exchange is narrow or closed, as it is here, HSE06's electronic permittivity can be far off."]}, "run_times": {"this_property": ["HSE06 single point (14 atoms, 4×4×4 k-mesh, spin-polarised): 44 s on 16 vCPUs (AMD EPYC).", "HSE06 DFPT permittivity and Born charges with their ground state (14 atoms, 4×4×4 k-mesh, 4×4×4 k-mesh for the field's response in a reduced basis, 2×2×2 k-mesh for the exact exchange in that response, spin-polarised): 9.2 min on 32 vCPUs (AMD EPYC).", "Together these used 5.1 vCPU-hours."]}}